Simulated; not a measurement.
{"formula": "La2Zn5Si3", "space_group": "P-4m2", "property": "electric field gradients and quadrupole couplings", "method": {"name": "r²SCAN", "program": "our DFT code", "known_error": "In our tests on 74 crystals, 83 quadrupole couplings of various elements lay typically 10% from the measured ones, and within 25% four times in five, though small ones can be far off."}, "notes": ["The gradients are for atoms at rest. Vzz is the tensor's principal value of largest size. A coupling is the size of eQVzz/h, for the isotope's tabulated quadrupole moment Q (Stone, IAEA, INDC(NDS)-0833, 2021). A site's number counts its element's sites in the structure's order."], "structure": {"cell": {"a": 4.355, "c": 9.924}, "sites": [["La", "2g", 0, 0.5, 0.2538], ["Zn", "1a", 0, 0, 0], ["Zn", "1b", 0.5, 0.5, 0], ["Zn", "1c", 0.5, 0.5, 0.5], ["Zn", "2g", 0, 0.5, 0.8696], ["Si", "1d", 0, 0, 0.5], ["Si", "2g", 0, 0.5, 0.6234]], "relaxed_in": "r²SCAN", "starting_structure": "a calculated one from the Alexandria database"}, "values": {"sites": {"La": {"Vzz_1e21_V_per_m2": 1.73, "asymmetry": 0.76, "Vzz_axis": "along c", "isotope": "139La", "quadrupole_coupling_size_MHz": 8.62, "highest_NQR_line_MHz": 1.73}, "Zn1": {"Vzz_1e21_V_per_m2": -2.76, "asymmetry": 0.0, "isotope": "67Zn", "quadrupole_coupling_size_MHz": 8.15, "highest_NQR_line_MHz": 2.45}, "Zn2": {"Vzz_1e21_V_per_m2": -3.56, "asymmetry": 0.0, "isotope": "67Zn", "quadrupole_coupling_size_MHz": 10.5, "highest_NQR_line_MHz": 3.15}, "Zn3": {"Vzz_1e21_V_per_m2": -2.46, "asymmetry": 0.0, "isotope": "67Zn", "quadrupole_coupling_size_MHz": 7.27, "highest_NQR_line_MHz": 2.18}, "Zn4": {"Vzz_1e21_V_per_m2": 1.63, "asymmetry": 0.04, "isotope": "67Zn", "quadrupole_coupling_size_MHz": 4.81, "highest_NQR_line_MHz": 1.44}, "Si1": {"Vzz_1e21_V_per_m2": -3.91, "asymmetry": 0.0}, "Si2": {"Vzz_1e21_V_per_m2": 2.35, "asymmetry": 0.47}}}, "ground_state": {"method": "r²SCAN", "program": "our DFT code", "energy_above_hull_meV_per_atom": 113, "magnetic_order": "none"}, "repeats": [{"of": "a calculation of field gradients", "report": ["Electric field gradients at La, by VASP in r²SCAN, for the crystal at rest. Vzz is the tensor's principal value of largest size, in 10²¹ V/m², and η its asymmetry. C_Q is the size of eQVzz/h, for ¹³⁹La, which has spin 7/2 and Q = +206 mb. Every atom is held where it was in our DFT code's calculation of the field gradients.", "La: Vzz = +1.69 along c and η = 0.76, so ¹³⁹La has C_Q = 8.41 MHz and its highest NQR line at 1.69 MHz.", "Vzz at other sites: Zn1 −2.56, Zn2 −3.31, Zn3 −2.20, Zn4 +1.37, Si1 −3.91, Si2 +2.36.", "In our tests in r²SCAN, gradients of over 10²¹ V/m² differed between the two codes by 2.5% in the median, and by 14% or more at one site in ten.", "The number of sites follows from the structure, which the repeat holds, so it isn't checked."]}], "notes_on_the_results": {"notes": ["At Zn1, Zn2, Zn3, Zn4, Si1 and Si2, a coarser mesh of k-points may change the gradient by up to a quarter, or by 0.04 × 10²¹ V/m² where it is small.", "The remaining notes are on the crystal's structure and ground state.", "Another structure of this formula, one built by analogy with a form of Sr₂Zn₅Si₃, in space group P4mm, lies 104 meV per atom below the crystal."]}, "run_times": {"this_property": ["Our DFT code, r²SCAN single point with electric field gradients (10 atoms, 2,028 k-points): 36 s on 16 vCPUs (Intel Xeon).", "Our DFT code, r²SCAN single point with electric field gradients (10 atoms, 968 k-points): 2.0 min on 4 vCPUs (Intel Xeon).", "Together these used 18 vCPU-minutes."]}}